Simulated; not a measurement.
{"formula": "Rb3NdDy2S6", "space_group": "C2/m", "property": "orbital make-up of the electronic states", "method": {"name": "r²SCAN+rVV10, with Löwdin's projections of the states", "program": "our DFT code", "known_error": "In our tests on 61 crystals, our DFT code and VASP agreed within 0.05 eV on a centre and 1 point on a share nine times in ten, but another choice of orbitals often changes a share by 10 to 60% of itself, and typically moves a centre by 0.1 eV, or by 0.3 for an early metal's d and 0.7 for a metal's p."}, "notes": ["Our DFT code projects the states on free atoms' orbitals, made orthogonal by Löwdin's method, and our own script averages over energy, so counts and shares are approximate.", "A shell's centre is the mean energy of the middle 80% of its filled states, over all its element's atoms, and its marks are the means around their 10% and 90% points. Its count includes its share of the bonds, so a formally empty shell has one too.", "Energies are from the valence-band top, and states are counted down to −17 eV. A shell may have gaps between its marks, so its centre is a mean and needn't be a level. Weight in a distant band can pull a mark far out, and the centre too.", "The shares of the highest filled and the lowest empty state are means over any states that are degenerate with them. Those within 0.3 eV can differ, since a flatter band nearby can outweigh that state.", "The rest of the states lies in shells that aren't named, such as most elements' outer s, or in no orbital, as between the atoms. Most metals' empty p shells aren't projected on, so their neighbours' counts and shares take in part of that weight.", "The d shells of Nd and Dy are wide enough to take in part of the neighbours' states, so their weight in the filled states can be too high.", "These states are calculated without spin–orbit coupling, which would split Rb 4p.", "The remaining notes are on the crystal's structure and ground state.", "Nd and Dy are calculated as trivalent, with their 4f electrons held in the core, so those moments and levels are left out. Their PAW files are pslibrary's, regenerated with an added f projector that was set by agreement with VASP.", "The gap in r²SCAN+rVV10 is usually too narrow, but the 4f levels that are left out, above all Pr's and Tb's, can really lie inside a wide gap, and make the real one narrower still."], "values": {"filled_shells": {"Rb 4p": {"electrons_per_atom": 6.0, "centre_eV": -10.07, "lower_mark_eV": -10.7, "upper_mark_eV": -9.8}, "Nd 5d": {"electrons_per_atom": 1.8, "centre_eV": null, "lower_mark_eV": null, "upper_mark_eV": -1.0}, "Dy 5d": {"electrons_per_atom": 1.8, "centre_eV": null, "lower_mark_eV": null, "upper_mark_eV": -1.1}, "S 3p": {"electrons_per_atom": 4.9, "centre_eV": -1.35, "lower_mark_eV": -2.4, "upper_mark_eV": -0.4}}, "shares_within_0.3_eV_of_the_valence_band_top_percent": {"S 3p": 95, "Dy 5d": 1, "Nd 5d": 1, "the rest": 3}, "shares_within_0.3_eV_of_the_conduction_band_bottom_percent": {"Dy 5d": 41, "Nd 5d": 30, "S 3p": 8, "the rest": 21}, "shares_of_the_highest_filled_state_percent": {"S 3p": 98, "the rest": 1}, "shares_of_the_lowest_empty_state_percent": {"Dy 5d": 42, "Nd 5d": 29, "S 3p": 7, "the rest": 22}}, "structure": {"cell": {"a": 7.084, "b": 12.269, "c": 7.976, "beta": 107.23}, "sites": [["Rb", "2a", 0, 0, 0], ["Rb", "4g", 0, 0.335, 0], ["Nd", "2d", 0, 0.5, 0.5], ["Dy", "4h", 0, 0.1668, 0.5], ["S", "4i", 0.2229, 0, 0.6954], ["S", "8j", 0.2365, 0.3289, 0.6959]], "relaxed_in": "r²SCAN+rVV10", "starting_structure": "a calculated one from the Alexandria database"}, "ground_state": {"method": "r²SCAN+rVV10", "program": "our DFT code", "energy_above_hull_meV_per_atom": 3, "magnetic_order_without_4f_moments": "none"}, "notes_on_the_results": {"notes": ["Part of Nd 5d lies far down, among the s bands, which pull its lower mark down to −10.9 eV, and can pull its centre too, which comes out at −2.65 eV, so neither is given as a value.", "Part of Dy 5d lies far down, among the s bands, which pull its lower mark down to −11.1 eV, and can pull its centre too, which comes out at −2.76 eV, so neither is given as a value.", "The highest energy at which Rb 4p holds most of the states is −9.54 eV, and the next band begins 6.50 eV above that."]}, "run_times": {"this_property": ["Our DFT code, r²SCAN+rVV10 single point with density of states (12 atoms, 100 k-points, 800-point k-mesh for the density of states): 37 s on 16 vCPUs (Intel Xeon)."]}}